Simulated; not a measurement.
{"formula": "TlMo3O8", "space_group": "C2/m", "property": "band gap", "method": {"name": "HSE06, without phonons or spin–orbit coupling", "program": "dft", "known_error": "In our one test on a magnet of a 4d or 5d metal HSE06's gap was about 2 eV wider than the measured one, and in 44 magnetic insulators of 3d metals it missed by 0.7 eV on average."}, "notes": ["Whether the gap is direct is judged in the zone of the magnetic cell, which is twice as large as the crystal's primitive cell and folds its bands.", "Spin–orbit coupling, which is left out, may narrow this gap.", "In our tests on 202 insulators with thallium, it took 0.15 eV off the gap in the median, and up to 1.0.", "An atomic sphere holds only a third to three quarters of a 4d or 5d ion's spin.", "The remaining notes are on the crystal's structure and ground state.", "The gap in r²SCAN+U may be too narrow, but a U on Mo or W can also open a gap in a crystal that is really a metal.", "r²SCAN+U can choose the wrong magnetic order, or give one to a crystal that really has none."], "caution": "Some of these results are doubtful; see the notes after them.", "structure": {"cell": {"a": 9.557, "b": 5.903, "c": 7.784, "beta": 91.81}, "sites": [["Tl", "2a", 0, 0, 0], ["Mo", "2c", 0, 0, 0.5], ["Mo", "4i", 0.3589, 0, 0.7223], ["O", "4i", 0.2073, 0, 0.5865], ["O", "4i", 0.3151, 0, 0.9353], ["O", "8j", 0.0403, 0.2497, 0.3167]], "relaxed_in": "r²SCAN+U (U = 2.7 eV on Mo)", "starting_structure": "a guess, made by putting other elements into another crystal's structure, and relaxing or resizing it with learned potentials"}, "values": {"band_gap_eV": 2.26, "gap_type": "indirect", "least_direct_gap_eV": 2.4, "band_gap_with_spin_orbit_eV": null, "sizes_of_the_largest_moments_within_atomic_spheres_μB": {"Mo": 1.6}}, "ground_state": {"method": "r²SCAN+U", "program": "dft", "energy_above_hull_meV_per_atom": 12, "band_gap_eV": 2.44, "band_gap_with_spin_orbit_eV": 2.43, "magnetic_order": "antiferromagnetic"}, "notes_on_the_results": {"notes": ["HSE06 can hold up moments and open a false gap in a compound of a 4d or 5d metal that is really a metal, as many ruthenates and molybdates are.", "HSE06 with spin–orbit coupling isn't set up here for magnets. The change that the coupling makes in r²SCAN+U would leave a gap of 2.25 eV, but what it does to this partly filled shell there needn't hold in HSE06.", "The remaining notes are on the crystal's structure and ground state.", "In its magnetic order, a distortion shifts atoms by up to 0.01 Å, which is averaged out in the structure that is given."]}, "run_times": {"this_property": ["HSE06 single point with band energies (24 atoms, 18 k-points, bands at 7 k-points, spin-polarised): 68 s on 16 vCPUs (Intel Xeon).", "PBEsol+U single point (24 atoms, 6 k-points, spin-polarised): 19 s on 4 vCPUs (Intel Xeon).", "HSE06 single point (24 atoms, 18 k-points, spin-polarised): 39 s on 16 vCPUs (Intel Xeon).", "Together these used 30 vCPU-minutes."]}}